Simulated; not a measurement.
{"formula": "Ag3TaS4", "space_group": "P-43m", "property": "electric field gradients and quadrupole couplings", "method": {"name": "r²SCAN+rVV10", "program": "dft", "known_error": "In our tests on 74 crystals, 83 quadrupole couplings of various elements lay typically 10% from the measured ones, and within 25% four times in five, though small ones can be far off."}, "notes": ["The gradients are for atoms at rest. Vzz is the tensor's principal value of largest size. A coupling is the size of eQVzz/h, for the isotope's tabulated quadrupole moment Q (Stone, IAEA, INDC(NDS)-0833, 2021).", "Spin–orbit coupling is left out, which can move the gradients at and beside Ta. In our tests it moved some heavy elements' by next to nothing, and Bi's in Bi₂Se₃ by over half.", "The remaining notes are on the crystal's structure and ground state.", "r²SCAN+rVV10 puts Cu's and Ag's filled d levels too high, so such a compound's gap is typically 0.6 to 1.1 eV too narrow, and can close."], "values": {"sites": {"Ag": {"Vzz_1e21_V_per_m2": -4.66, "asymmetry": 0.0}, "Ta": {"Vzz_1e21_V_per_m2": 0.0}, "S": {"Vzz_1e21_V_per_m2": -2.94, "asymmetry": 0.0, "Vzz_axis": "along ⟨111⟩ (towards a neighbouring Ta)", "isotope": "33S", "quadrupole_coupling_size_MHz": 4.93, "highest_NQR_line_MHz": 2.47}}}, "structure": {"cell": {"a": 6.015}, "sites": [["Ag", "3c", 0, 0.5, 0.5], ["Ta", "1b", 0.5, 0.5, 0.5], ["S", "4e", 0.2762, 0.2762, 0.2762]], "relaxed_in": "r²SCAN+rVV10", "starting_structure": "a calculated one, made by putting other elements into a structure from the Materials Project or the Crystallography Open Database and relaxing it with the learned potential PET-OMat"}, "ground_state": {"method": "r²SCAN+rVV10", "program": "dft", "energy_above_hull_meV_per_atom": 34, "magnetic_order": "none"}, "notes_on_the_results": {"notes": ["Among the atoms of S, Vzz lies along 4 different directions.", "By Löwdin's projections, S's p orbital along the axis of Vzz holds 1.53 electrons, and the two across it 1.58 each on average. These counts move charge from anions to cations, so they compare only between sites with like neighbours, and to about 0.03 electron. In our tests an imbalance of under 0.2 electron followed the gradient poorly."]}, "run_times": {"this_property": ["r²SCAN+rVV10 single point with electric field gradients (8 atoms, 256 k-points): 11 s on 4 vCPUs (AMD EPYC).", "r²SCAN+rVV10 single point (8 atoms, 256 k-points): 14 s on 4 vCPUs (AMD EPYC).", "Together these used 1.7 vCPU-minutes."]}}